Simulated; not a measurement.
{"formula": "LuCuS2", "space_group": "P3m1", "property": "effective masses", "method": {"name": "r²SCAN without spin–orbit coupling or phonons, as the bare bands' conductivity masses, averaged over each edge's carriers at 300 K", "program": "The DFT code and BoltzTraP2 26.3.1", "known_error": "In our tests against HSE06 with spin–orbit coupling, r²SCAN's mean masses were 8% off for the electrons of 12 semiconductors and 13% off for the holes of nine, which were mostly too light."}, "notes": ["A carrier's mass is the harmonic mean over directions.", "The distance to the next band is the least at one k-point, among the states within 0.1 eV of the edge.", "Spin–orbit coupling splits a degenerate valence top, and can make the holes' density-of-states mass lighter.", "The remaining notes are on the crystal's structure and ground state.", "r²SCAN puts Cu's and Ag's filled d levels too high, so such a compound's gap is typically 0.6 to 1.1 eV too narrow, and can close."], "values": {"electron_mass_mₑ": 0.75, "electron_masses_by_direction_mₑ": {"in the ab plane": 0.56, "along c": 2.3}, "electron_density_of_states_mass_mₑ": 2.2, "effective_density_of_conduction_states_at_300_K_per_cm3": 8.3e+19, "conduction_bottom_at": "L", "distance_to_the_next_conduction_band_eV": 1.99, "hole_mass_mₑ": 0.72, "hole_masses_by_direction_mₑ": {"in the ab plane": 0.61, "along c": 1.1}, "hole_density_of_states_mass_mₑ": 1.2, "effective_density_of_valence_states_at_300_K_per_cm3": 3.5e+19, "valence_top_at": "Γ", "distance_to_the_next_valence_band_eV": 0.0}, "structure": {"cell": {"a": 3.839, "c": 6.069}, "sites": [["Lu", "1a", 0, 0, 0], ["Cu", "1b", "1/3", "2/3", 0.3935], ["S", "1b", "1/3", "2/3", 0.7696], ["S", "1c", "2/3", "1/3", 0.267]], "relaxed_in": "r²SCAN", "starting_structure": "a calculated one from the Materials Project"}, "ground_state": {"method": "r²SCAN", "program": "dft", "energy_above_hull_meV_per_atom": 0, "magnetic_order": "none"}, "notes_on_the_results": {"notes": ["Two bands meet at the valence top."]}, "run_times": {"this_property": ["r²SCAN single point with band energies, 5 runs (4 atoms, 144 k-points): from 7 s (bands at 94 k-points) to 13 s (bands at 283 k-points) on 4 vCPUs (AMD EPYC), summing to 51 s.", "BoltzTraP2, band interpolation and Boltzmann transport (4 atoms, 4 bands, 586 irreducible k-points): 10 s on 4 vCPUs (AMD EPYC).", "Together these used 4.1 vCPU-minutes."]}}